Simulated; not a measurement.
{"material": "amorphous SiO₂/largely crystalline HfO₂ with an oxide layer of 50% Pb and 50% Sr", "family": "dipole layers between amorphous silica and largely crystalline hafnia", "design": {"dopant": "Sr", "codopant": "Pb", "share": 50}, "added_cations_1e14_per_cm2": {"Pb": 3.63, "Sr": 3.63}, "method": "Learned potentials made this structure. NEP89 quenched the two films, and PET-MAD relaxed them, and then, with every mass set to 25 u, melted the middle of the stack at 5000 K, held it at 3200 K for 4.5 ps, cooled it to 1400 K in 9 ps and then to 100 K, and relaxed it. r²SCAN at 500 eV (PAW, Γ point, dipole correction) then relaxed it for up to 12 steps, towards 0.12 eV/Å. Atoms tagged 0 stayed where the potentials put them, and those tagged 2 moved as one body. The undoped stacks' and crystalline oxides' values were calculated beforehand in the DFT code, with the same PAW files. A threshold shift is the vacuum step of a blank, which is the same stack with a layer of HfO₂, less this stack's.", "check_against_measurements": "This method missed its check: for six elements, differences between mean shifts were 0.32 V off, where 0.25 was allowed and predicting no change gives 0.44. That supports a large change's direction, and not its size. The other quantities are unchecked. No measured shift was compared for Pb. Measured with Sr alone, in other stacks: the most negative of five caps of unknown dose (Kirsch et al., Applied Physics Letters, 2008), whose shifts were 0.25 to 0.6 V in size (Sivasubramani et al., VLSI Symposium 2007).", "limits": "There is no silicon channel, gate metal or fixed charge, and the layer was put at the interface by hand. The potentials have no explicit long-range electrostatics. PET-MAD's energies favour large dipoles more than r²SCAN's do, so it probably exaggerates differences between layers. The slab's free faces can set its gap. The melt's height is fixed by an assumed volume for each oxide, which the added thickness mostly repeats.", "note": "This is one small glass. Its step scatters from glass to glass by 0.6 to 1.2 V, depending on the layer, so only the mean of many is a prediction. A state's shares are as the DFT code divides it among the atoms, and another division would give other shares.", "zero_of_the_shifts": "The blank only adds HfO₂ to HfO₂, which should shift nothing, yet its vacuum step lies 0.26 ± 0.05 V from that of the stack with no layer, for an unknown cause. So the zero of these shifts is unsure by about that much, and those from the blank were mostly more negative than the measured ones.", "threshold_shift_of_all_cells_V": {"mean": -1.064, "standard_error": 0.081, "cells": 126, "mean_from_the_stack_with_no_layer": -0.791}, "r2SCAN": {"vacuum_step_hafnia_less_silica_eV": 1.617, "slab_gap_eV": 2.352, "highest_filled_state_shares": {"Si": 0.0, "O": 0.95, "Hf": 0.04, "Pb": 0.0, "Sr": 0.0}, "lowest_empty_state_shares": {"Si": 0.22, "O": 0.6, "Hf": 0.0, "Pb": 0.03, "Sr": 0.15}, "threshold_shift_V": -3.4, "largest_force_left_eV_per_angstrom": 0.115, "dopants": {"Pb": {"effective_coordination_number": 3.36, "oxygen_bond_angstrom": 2.32, "share_of_its_oxygens_on_Si": 0.08, "share_of_its_oxygens_on_Hf": 0.92}, "Sr": {"effective_coordination_number": 4.94, "oxygen_bond_angstrom": 2.522, "share_of_its_oxygens_on_Si": 0.47, "share_of_its_oxygens_on_Hf": 0.53}}, "Si_O_Si_bridges": 45, "oxygens_on_one_Si": 6, "O_O_bonds": 0}, "structure_from_the_learned_potentials": {"cell_angstrom": [10.5, 10.5, 30.0], "elements": "Si Si Si O O Si O Si O O O O O Si O Si O Si O O O Si O O Si O O O O O Si Si Si O Si Si O Si O O O O Si O Si O O O O O Si Si O O O Si Si O O O Si O O Si O O O O O O O O O O Hf O Hf Hf Hf O O Hf O O O O O O Hf Hf O Hf Hf O O Hf Hf O O Hf Hf Hf O O O Hf O Hf O Hf Hf O O O O O Hf O O Hf O O O O O O O O O O Hf O O O O O Hf O O Hf O O O Hf Pb Sr O O Sr Sr O O O Sr Pb O O O Pb Pb", "tags": "0111111110000101010111011111001000110011111001111100000000010000100101112111222211211221122121221212212121112212111211221111212112112221212222211111111111111111", "positions_angstrom": [[6.223, 4.49, 6.819], [6.114, 4.305, 9.914], [8.452, 2.739, 10.852], [2.753, 2.515, 11.986], [8.976, 6.668, 12.861], [1.796, 5.607, 10.784], [1.064, 4.874, 9.535], [0.036, 7.042, 12.713], [0.816, 5.726, 12.076], [4.187, 0.811, 6.168], [7.568, 8.087, 6.27], [6.368, 3.982, 8.346], [7.666, 4.291, 6.071], [5.838, 4.542, 14.097], [9.73, 7.758, 7.751], [5.524, 0.282, 11.852], [4.166, 2.169, 8.362], [7.403, 1.923, 13.593], [9.373, 4.705, 8.005], [8.485, 2.287, 12.383], [4.684, 9.708, 12.701], [3.799, 8.564, 11.905], [4.89, 8.663, 6.623], [0.643, 7.622, 14.041], [7.398, 7.062, 12.939], [5.611, 5.81, 10.04], [7.02, 7.516, 11.403], [6.797, 10.179, 11.046], [3.679, 10.112, 8.462], [10.27, 10.38, 7.478], [7.429, 0.091, 9.611], [9.988, 9.17, 8.492], [6.169, 7.696, 7.079], [6.127, 0.39, 8.644], [5.958, 7.372, 10.193], [3.878, 3.63, 11.812], [9.416, 6.224, 5.721], [9.2, 7.764, 6.216], [9.963, 3.138, 10.373], [3.164, 4.924, 11.159], [3.425, 7.357, 12.786], [0.101, 8.159, 11.451], [1.405, 8.394, 10.534], [8.571, 9.499, 9.169], [10.389, 3.931, 9.018], [4.658, 8.255, 10.549], [8.133, 1.529, 9.824], [7.557, 4.044, 10.618], [2.148, 7.045, 10.145], [8.039, 0.818, 14.518], [9.216, 4.729, 6.375], [3.746, 9.859, 6.842], [6.428, 7.874, 8.702], [5.076, 3.48, 6.213], [2.205, 9.547, 6.301], [0.645, 10.102, 6.145], [0.906, 2.618, 6.476], [0.977, 9.071, 9.112], [0.717, 1.18, 5.673], [5.084, 3.344, 10.712], [3.995, 2.358, 6.742], [5.842, 6.102, 6.78], [2.51, 2.918, 6.35], [4.596, 0.791, 9.124], [4.434, 0.796, 10.704], [0.59, 2.769, 8.096], [10.373, 3.712, 5.799], [2.445, 9.407, 11.279], [10.183, 8.895, 5.45], [7.191, 8.152, 14.122], [6.016, 1.435, 12.829], [4.533, 4.04, 13.237], [9.73, 4.641, 22.728], [7.445, 9.43, 17.176], [0.245, 5.992, 17.017], [4.623, 8.101, 16.06], [0.981, 0.506, 23.021], [6.23, 8.414, 24.118], [2.726, 3.168, 24.12], [6.23, 9.888, 22.728], [4.605, 3.277, 20.249], [9.689, 1.37, 20.321], [6.23, 1.916, 22.535], [1.117, 0.576, 20.814], [7.277, 7.864, 19.174], [4.478, 1.871, 24.493], [0.98, 1.876, 24.493], [4.525, 0.683, 20.901], [6.335, 2.311, 20.474], [9.73, 3.17, 24.12], [2.731, 9.891, 22.734], [9.849, 4.968, 20.102], [6.227, 3.167, 24.12], [9.044, 9.988, 19.421], [0.98, 7.124, 24.494], [9.733, 8.419, 24.122], [3.515, 8.182, 17.69], [2.73, 1.918, 22.534], [1.108, 1.564, 15.669], [4.48, 0.504, 23.02], [4.478, 5.753, 23.013], [6.827, 9.99, 19.066], [6.233, 7.165, 22.531], [4.566, 5.97, 20.998], [7.976, 1.872, 24.491], [9.269, 8.453, 18.224], [10.061, 1.691, 18.366], [3.1, 10.357, 19.796], [7.981, 7.121, 24.487], [0.979, 5.758, 23.017], [6.353, 6.324, 20.026], [0.976, 4.318, 24.546], [8.281, 3.064, 20.022], [0.441, 3.23, 20.514], [6.415, 1.426, 18.678], [4.478, 4.312, 24.541], [1.06, 0.772, 17.408], [9.885, 4.527, 18.122], [9.736, 1.92, 22.536], [2.731, 8.417, 24.12], [2.53, 4.664, 19.404], [0.961, 5.854, 20.978], [9.195, 7.143, 16.495], [7.679, 0.688, 20.914], [7.978, 4.314, 24.542], [8.064, 5.666, 20.862], [9.732, 9.891, 22.733], [2.645, 10.044, 17.742], [6.553, 5.018, 18.575], [6.229, 4.638, 22.728], [2.776, 6.496, 20.323], [0.964, 4.81, 15.543], [4.481, 7.119, 24.486], [2.729, 7.168, 22.533], [9.741, 7.17, 22.534], [4.884, 9.453, 18.896], [7.979, 5.753, 23.015], [10.241, 6.872, 18.945], [2.727, 4.64, 22.731], [7.98, 0.503, 23.02], [4.482, 9.561, 24.545], [7.978, 9.563, 24.546], [0.982, 9.566, 24.55], [2.453, 2.933, 20.474], [0.651, 3.108, 14.25], [1.724, 1.262, 10.436], [5.299, 5.14, 15.46], [10.482, 9.611, 17.089], [6.665, 6.764, 16.634], [2.933, 6.365, 14.797], [2.5, 1.716, 18.924], [4.39, 6.614, 18.632], [6.913, 3.305, 14.306], [9.435, 9.211, 14.947], [5.921, 9.863, 15.389], [6.61, 5.675, 13.223], [2.572, 8.381, 19.76], [2.0, 6.998, 17.049], [4.378, 4.22, 18.044], [8.25, 2.99, 17.652]]}, "structure_after_r2SCAN": {"cell_angstrom": [10.5, 10.5, 30.0], "elements": "Si Si Si O O Si O Si O O O O O Si O Si O Si O O O Si O O Si O O O O O Si Si Si O Si Si O Si O O O O Si O Si O O O O O Si Si O O O Si Si O O O Si O O Si O O O O O O O O O O Hf O Hf Hf Hf O O Hf O O O O O O Hf Hf O Hf Hf O O Hf Hf O O Hf Hf Hf O O O Hf O Hf O Hf Hf O O O O O Hf O O Hf O O O O O O O O O O Hf O O O O O Hf O O Hf O O O Hf Pb Sr O O Sr Sr O O O Sr Pb O O O Pb Pb", "tags": "0111111110000101010111011111001000110011111001111100000000010000100101112111222211211221122121221212212121112212111211221111212112112221212222211111111111111111", "positions_angstrom": [[6.223, 4.49, 6.819], [6.122, 4.308, 9.916], [8.446, 2.735, 10.843], [2.783, 2.482, 11.963], [8.962, 6.6, 12.814], [1.806, 5.591, 10.773], [1.067, 4.867, 9.518], [0.01, 7.016, 12.684], [0.816, 5.711, 12.048], [4.187, 0.811, 6.168], [7.568, 8.087, 6.27], [6.368, 3.982, 8.346], [7.666, 4.291, 6.071], [5.836, 4.522, 14.055], [9.73, 7.758, 7.751], [5.512, 0.257, 11.867], [4.166, 2.169, 8.362], [7.4, 1.897, 13.597], [9.373, 4.705, 8.005], [8.466, 2.247, 12.355], [4.671, 9.673, 12.698], [3.795, 8.527, 11.908], [4.89, 8.663, 6.623], [0.617, 7.628, 13.992], [7.39, 7.025, 12.915], [5.601, 5.806, 10.021], [7.039, 7.507, 11.371], [6.798, 10.178, 11.051], [3.679, 10.112, 8.462], [10.27, 10.38, 7.478], [7.423, 0.09, 9.619], [9.988, 9.17, 8.492], [6.169, 7.696, 7.079], [6.127, 0.39, 8.644], [5.957, 7.364, 10.194], [3.892, 3.604, 11.784], [9.416, 6.224, 5.721], [9.2, 7.764, 6.216], [9.96, 3.13, 10.364], [3.168, 4.883, 11.113], [3.392, 7.3, 12.746], [0.079, 8.123, 11.4], [1.403, 8.36, 10.522], [8.571, 9.499, 9.169], [10.389, 3.931, 9.018], [4.654, 8.239, 10.542], [8.136, 1.53, 9.801], [7.574, 4.056, 10.598], [2.15, 7.022, 10.11], [8.062, 0.816, 14.523], [9.216, 4.729, 6.375], [3.746, 9.859, 6.842], [6.428, 7.874, 8.702], [5.076, 3.48, 6.213], [2.205, 9.547, 6.301], [0.645, 10.102, 6.145], [0.906, 2.618, 6.476], [0.977, 9.071, 9.112], [0.717, 1.18, 5.673], [5.104, 3.322, 10.686], [3.995, 2.358, 6.742], [5.842, 6.102, 6.78], [2.51, 2.918, 6.35], [4.596, 0.791, 9.124], [4.439, 0.773, 10.703], [0.59, 2.769, 8.096], [10.373, 3.712, 5.799], [2.439, 9.368, 11.28], [10.183, 8.895, 5.45], [7.176, 8.104, 14.084], [6.009, 1.412, 12.834], [4.534, 4.008, 13.202], [9.665, 4.325, 22.666], [7.417, 9.219, 17.151], [0.209, 5.766, 17.027], [4.587, 7.978, 16.037], [0.916, 0.19, 22.959], [6.165, 8.098, 24.056], [2.661, 2.852, 24.058], [6.165, 9.572, 22.666], [4.551, 3.018, 20.169], [9.642, 1.087, 20.283], [6.164, 1.6, 22.473], [1.049, 0.244, 20.746], [7.245, 7.619, 19.153], [4.413, 1.555, 24.431], [0.915, 1.56, 24.431], [4.485, 0.412, 20.836], [6.258, 2.048, 20.44], [9.665, 2.854, 24.058], [2.666, 9.575, 22.672], [9.781, 4.666, 20.079], [6.162, 2.851, 24.058], [9.038, 9.737, 19.416], [0.915, 6.808, 24.432], [9.668, 8.103, 24.06], [3.491, 7.964, 17.697], [2.665, 1.602, 22.473], [1.087, 1.385, 15.659], [4.415, 0.188, 22.958], [4.412, 5.437, 22.951], [6.77, 9.745, 19.098], [6.168, 6.849, 22.469], [4.491, 5.666, 20.93], [7.911, 1.556, 24.429], [9.246, 8.214, 18.236], [10.008, 1.448, 18.327], [2.991, 10.112, 19.804], [7.916, 6.805, 24.425], [0.914, 5.442, 22.955], [6.286, 6.073, 20.002], [0.911, 4.002, 24.484], [8.23, 2.786, 19.991], [0.398, 2.941, 20.472], [6.364, 1.167, 18.627], [4.413, 3.996, 24.479], [1.032, 0.565, 17.399], [9.819, 4.282, 18.082], [9.671, 1.604, 22.474], [2.666, 8.101, 24.058], [2.494, 4.418, 19.317], [0.91, 5.536, 20.919], [9.183, 6.929, 16.478], [7.576, 0.384, 20.839], [7.913, 3.998, 24.48], [7.995, 5.387, 20.807], [9.667, 9.575, 22.671], [2.591, 9.806, 17.748], [6.518, 4.753, 18.554], [6.164, 4.322, 22.666], [2.699, 6.235, 20.289], [0.926, 4.651, 15.469], [4.416, 6.803, 24.425], [2.664, 6.852, 22.471], [9.676, 6.854, 22.472], [4.854, 9.194, 18.86], [7.914, 5.437, 22.954], [10.231, 6.628, 18.918], [2.662, 4.324, 22.669], [7.915, 0.187, 22.958], [4.417, 9.245, 24.483], [7.913, 9.247, 24.484], [0.917, 9.25, 24.488], [2.412, 2.724, 20.443], [0.611, 2.923, 14.263], [1.627, 1.192, 10.602], [5.275, 5.102, 15.41], [10.446, 9.403, 17.099], [6.631, 6.62, 16.69], [2.905, 6.268, 14.779], [2.42, 1.48, 18.914], [4.412, 6.384, 18.569], [6.929, 3.306, 14.259], [9.352, 9.115, 15.007], [5.854, 9.764, 15.526], [6.571, 5.644, 13.135], [2.543, 8.119, 19.725], [1.983, 6.763, 17.035], [4.354, 3.995, 17.987], [8.156, 2.738, 17.636]]}, "run_times": ["melt and quench of 2 cells with the learned potential PET-MAD, 64 runs (160 atoms): 3,573 to 6,079 s each on 4 vCPUs (AMD EPYC, Intel Xeon).", "r²SCAN relaxation, 128 runs (160 atoms): 104 to 586 s each on 16 vCPUs (AMD EPYC, Intel Xeon).", "HSE06 single point, 4 runs (160 atoms): 405 to 635 s each on 16 vCPUs (AMD EPYC)."]}